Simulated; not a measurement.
{"formula": "CoAuAl2", "space_group": "P4/mmm", "property": "electric field gradients and quadrupole couplings", "method": {"name": "r²SCAN", "program": "dft", "known_error": "These runs use the DFT code's usual PAW data, as the ground state did."}, "notes": ["The gradients are for atoms at rest. Vzz is the tensor's principal value of largest size. A coupling is the size of eQVzz/h, for the isotope's tabulated quadrupole moment Q (Stone, IAEA, INDC(NDS)-0833, 2021).", "Spin–orbit coupling is left out, which can move the gradients at and beside Au. In our tests it moved some heavy elements' by next to nothing, and Bi's in Bi₂Se₃ by over half.", "The gradients are those of the magnetic state, whose order, uneven filling of the orbitals or slight distortion can give a site a gradient or an asymmetry that the structure's symmetry forbids. Where it makes a site's atoms differ, the largest is given. An NQR line leaves out the hyperfine field of that order, which would split it.", "The remaining notes are on the crystal's structure and ground state.", "r²SCAN puts the magnetic metals Cr, Fe and Co too low in energy beside many of their compounds, so one that has been made can seem unstable, most of all where that element is among its competing phases.", "r²SCAN can give a metal moments that are too large, or that the real one lacks, and can choose the wrong order."], "caution": "Some of these results are doubtful; see the notes after them.", "values": {"sites": {"Co": {"Vzz_1e21_V_per_m2": 1.37, "asymmetry": 0.0, "isotope": "59Co", "quadrupole_coupling_size_MHz": 13.9, "highest_NQR_line_MHz": 2.98}, "Au": {"Vzz_1e21_V_per_m2": -12.1, "asymmetry": 0.0, "Vzz_axis": "along c (towards a neighbouring Co)", "isotope": "197Au", "quadrupole_coupling_size_MHz": 159, "highest_NQR_line_MHz": 79.7}, "Al": {"Vzz_1e21_V_per_m2": 0.18, "asymmetry": 0.0, "isotope": "27Al", "quadrupole_coupling_size_MHz": 0.639, "highest_NQR_line_MHz": 0.192}}}, "structure": {"cell": {"a": 3.023, "c": 6.006}, "sites": [["Co", "1a", 0, 0, 0], ["Au", "1b", 0, 0, 0.5], ["Al", "2h", 0.5, 0.5, 0.2192]], "relaxed_in": "r²SCAN", "starting_structure": "a calculated one from the Alexandria database"}, "ground_state": {"method": "r²SCAN", "program": "dft", "energy_above_hull_meV_per_atom": 60, "magnetic_order": "antiferromagnetic"}, "notes_on_the_results": {"notes": ["By Löwdin's projections in the DFT code, Au's d orbitals hold 9.58 electrons, and dxy + dx²−y² − (dxz + dyz)/2 − dz² is +0.03, with z along the axis of Vzz. These counts move charge from anions to cations, so they compare only between sites with like neighbours, and to about 0.03 electron. A positive imbalance makes Vzz more positive, but uneven p orbitals, which aren't counted, often outweigh it.", "The gradient at Au is less sure than the known error says. Those of linear gold(I) were 11 to 38% too small, and those of square-planar gold(III) up to 1.9 mm/s off, most of all where the measured one is near zero.", "At Co and Al, a coarser mesh of k-points may change the gradient by up to a quarter, or by 0.04 × 10²¹ V/m² where it is small."]}, "run_times": {"this_property": ["r²SCAN single point with electric field gradients (8 atoms, 3,610 k-points, spin-polarised): 89 s on 4 vCPUs (Intel Xeon).", "r²SCAN single point with electric field gradients on a coarser k-mesh as a check (8 atoms, 1,734 k-points, spin-polarised): 2.9 min on 4 vCPUs (Intel Xeon).", "r²SCAN single point (8 atoms, 1,944 k-points, spin-polarised): 23 s on 16 vCPUs (AMD EPYC).", "Together these used 24 vCPU-minutes."]}}